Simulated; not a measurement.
{"formula": "HfCu8In3", "space_group": "R3m", "property": "plasma frequency and Fermi velocity", "method": {"name": "r²SCAN", "program": "The DFT code and BoltzTraP2 26.3.1", "known_error": "In our tests on 28 metals, its plasma frequencies missed the measured ones by 13% in the median and were mostly too high, most of all in the magnets Fe and FeSn, at 1.7 and 2.6 times the measured."}, "notes": ["BoltzTraP2 interpolated the bands from 826 irreducible k-points. The sums over the Fermi surface are at 300 K, without spin–orbit coupling. The plasma frequency is Drude's, unscreened. All electrons are taken to have one mean free path λ, which isn't calculated. Correlations that make electrons heavier are left out."], "structure": {"cell": {"a": 4.967, "c": 24.442}, "sites": [["Hf", "3a", 0, 0, 0], ["Cu", "3a", 0, 0, 0.1874], ["Cu", "3a", 0, 0, 0.6872], ["Cu", "9b", 0.1664, 0.8336, 0.2713], ["Cu", "9b", 0.1672, 0.8328, 0.7702], ["In", "3a", 0, 0, 0.3748], ["In", "3a", 0, 0, 0.4995], ["In", "3a", 0, 0, 0.8758]], "relaxed_in": "r²SCAN", "starting_structure": "a calculated one from the Alexandria database"}, "values": {"plasma_frequency_eV": 3.57, "rms_fermi_velocity_1e5_m_per_s": 5.34, "resistivity_times_mean_free_path_1e-16_ohm_m2": 24.6, "lowest_plasma_frequency_eV": 3.56, "highest_plasma_frequency_eV": 3.58, "resistivity_times_mean_free_path_along_best_axis_1e-16_ohm_m2": 24.3, "resistivity_times_mean_free_path_along_worst_axis_1e-16_ohm_m2": 24.8}, "ground_state": {"method": "r²SCAN", "program": "dft", "energy_above_hull_meV_per_atom": 0, "magnetic_order": "none"}, "notes_on_the_results": {"notes": ["The plasma frequency is 3.58 eV in the ab plane and 3.56 along c, with a root mean square of 3.57. On their own k-mesh, these sums have 0.25 states per eV and atom at the Fermi level.", "The resistivity times λ is 24.8 × 10⁻¹⁶ Ω m² in the ab plane and 24.3 along c, with a harmonic mean of 24.6."]}, "run_times": {"this_property": ["r²SCAN single point with band energies (12 atoms, 256 k-points, bands at 58 k-points): 35 s on 4 vCPUs (AMD EPYC).", "r²SCAN single point with band energies, 6 runs (12 atoms, 256 k-points): from 11 s (bands at 132 k-points) to 73 s (bands at 826 k-points) on 16 vCPUs (AMD EPYC), summing to 3.8 min.", "BoltzTraP2, band interpolation and Boltzmann transport, 4 runs (12 atoms, 4 bands): from 7 s (58 irreducible k-points) to 10 s (826 irreducible k-points) on 4 vCPUs (AMD EPYC), summing to 34 s.", "Together these used 66 vCPU-minutes."]}}